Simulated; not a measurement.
{"property": "binding of a point defect to a dislocation", "host": "CdTe", "host_structure": "zinc-blende", "dislocation": "30° Shockley partial", "burgers_vector": "1/6⟨112⟩, 2.68 Å long", "line": "⟨110⟩", "glide_plane": "{111}", "core": "Te core", "form": "another bonding, which relaxed from the start 'glide set, with its core atoms paired along the line'", "defect": "Na in place of Cd", "series": ["Substitutes for Cd, and its vacancy, at the 30° Shockley partial (Te core) in CdTe, by defect", "Na in place of Cd at the dislocations of CdTe, by dislocation"], "definition": "The defect's energy in the perfect crystal less that at its best place found at the core, each over the same cell without it, so that a positive value means attraction. The defect is defined by the atoms added and removed, and may take any shape. The main value has the Fermi level 57% of the way up each method's own gap, which is about as near to the middle as the clean cores stay neutral in HSE06, and on each side the charge that HSE06 makes stable there, among those found. The cores' own bands keep their filling.", "cell": "A periodic cell of 576 atoms, 18.5 Å long along the line, has two straight dislocations of opposite sign, joined by a ribbon of intrinsic stacking fault. Each lies 22 Å from the nearest other, and the cell was strained to cancel its mean stress, except along the line. The two cores are chemically unlike, and can carry opposite charges, which shifts each one's electrostatic potential. One dislocation takes the defect.", "method": "Plane-wave PAW DFT in our DFT code, at 0 K, with no vibrations or spin–orbit coupling. Every run has a cutoff of 330 eV (the middle of its fade, and below the program's default for many elements), with our DFT code's larger frozen core for Cd and Te, and Gaussian smearing of 0.01 eV. r²SCAN relaxed the structures, at its own lattice. The values in HSE06 and a dielectric-dependent r²SCAN hybrid (13.3% exact exchange, which is 1/ε∞ in r²SCAN) are single points on those. Each supercell's energy follows our DFT code's search for lower electronic states, magnetic ones included. The reference is a perfect supercell of 576 atoms with the same length along the line. Forces are under 0.02 eV/Å, at the k-point (¼, ¼, ¼). Charged cells have Kumagai and Oba's correction, with r²SCAN's static permittivity (a mean of 10.7), and the two cells are aligned by the potential at the atoms farthest from the cores. A charge counts only where our own test finds its carriers bound to the defect, and not spread through the cell or along a core. A carrier that only a hybrid's own relaxation would trap is missed.", "search": "At the core the learned potential PET-MAD made 62 relaxations, from unlike sites and from random leaps. At each charge of the main search another learned potential relaxed 42 starts. DFT relaxed 36 structures: the lowest of those and some sites picked for their strain or bonding, and at other charges its own lowest and some with a bond opened. The perfect crystal was searched likewise, with 4 in DFT.", "known_errors": "This kind of calculation missed its small check against measurements. In Si, r²SCAN binds neutral O 44% and neutral B 90% more strongly than measured, and neutral Au 53% more weakly, though measurements average over sites. A weaker check of sites, mostly against images of nitride alloys, passed with 9 of 10: in eight cases in GaN, AlN and diamond (four from one experiment) r²SCAN puts the solute on the observed side of the core, as its size alone would, and in GaN it picks the dislocation that gathers more Al, but not the one that gathers more Mg. Binding energies in other hosts, and the charge levels, are unchecked. In 15 repeats, a cell with 1.8 times the atoms changed r²SCAN's binding by 0.025 eV (3%) on average, and by up to 0.08 eV (20%) for a charged dopant in GaAs. In 5, a longer line changed it by 0.016 eV (1%) on average. In 29 random cases, two searches from different seeds, one twice as wide and neither with exchanges of atoms, gave main values within 0.05 eV in 25. For a vacancy and an interstitial in SiC they differed by 0.6 and 0.7 eV (19 and 66%). In 6 cases the energy at some charge differed by over 0.1 eV, so the other charges and the levels are less sure. On 67 bindings in 14 semiconductors, r²SCAN in VASP differed by 0.024 eV (2%) on average, and at most by 0.18 eV (43%), for Cu in InP. That leaves out five in which VASP ended in another spin state, and those in which it gave no value. In 58 tests of r²SCAN, PBEsol and RPBE on small cells, these settings gave forces within 0.5% of those at 600 eV with the default cores.", "doubts": ["A charged defect's binding here includes the electrostatic potential of a charged line, which depends on the distance to the other core, and in a real crystal on its screening.", "Some of these results are doubtful; see the notes after them."], "charge": {"at_the_core": 1, "in_the_perfect_crystal": -1}, "binding_energy_eV": {"r²SCAN": 0.43, "HSE06": 0.67, "dielectric-dependent r²SCAN hybrid": 0.44}, "agreement": "All find attraction. They span 0.24 eV, or 47% of their mean size.", "by_charge": {"+3": {"r²SCAN at the core": "5 Te at 3.05–3.28 Å, 0.0 μB, but not stable while the clean core is neutral, so the core itself may hold these carriers", "r²SCAN in the perfect crystal": "not calculated"}, "+2": {"r²SCAN at the core": "5 Te at 2.99–3.47 Å, 1.0 μB, but not stable while the clean core is neutral, so the core itself may hold these carriers", "r²SCAN in the perfect crystal": "not calculated"}, "+1": {"r²SCAN at the core": "5 Te at 2.98–3.48 Å, 0.0 μB", "r²SCAN in the perfect crystal": "leaves holes in a band"}, "0": {"r²SCAN at the core": "5 Te at 2.96–3.43 Å, 1.0 μB", "r²SCAN in the perfect crystal": "leaves holes in a band"}, "−1": {"r²SCAN at the core": "4 Te at 3.00–3.07 Å, 0.0 μB", "r²SCAN in the perfect crystal": "4 Te at 2.95 Å, 0.0 μB", "binding_eV": {"r²SCAN": 0.03, "HSE06": 0.03}}}, "charge_levels": {"about": "Transitions between the charges that count, in eV above the perfect crystal's valence edge, so with no shallow, hydrogen-like ones. HSE06 has only the charges that r²SCAN makes stable, or nearly so, in or near its gap, at the core or in the crystal. The core's are given only within the window in which the clean core stays neutral, as judged by the clean array's bands and by opening or forming a bond to trap two carriers, with like trials of one. Here it's narrowed by a deeper trap, which separate runs found by relaxing a guest's charged form without the guest.", "r²SCAN": {"crystal's_gap": 1.17, "in_the_perfect_crystal": "none found", "window": [0.55, 1.12], "at_the_core": {"+1/−1": 0.86}, "binding_eV_with_the_Fermi_level_at_the_window's_ends": [0.66, 0.03]}, "HSE06": {"crystal's_gap": 1.52, "in_the_perfect_crystal": "none found", "window": [0.86, 1.46], "at_the_core": {"+1/−1": 1.18}, "binding_eV_with_the_Fermi_level_at_the_window's_ends": [0.67, 0.03]}}, "by_place": {"about": "r²SCAN's binding at each unlike place that it relaxed, with the charge −1 there and in the perfect crystal.", "columns": ["x from the core's middle (Å)", "y", "the clean site's volume (% over the crystal's)", "nearest atoms", "binding (eV)"], "rows": [[2.4, 4.1, 3.2, "4 Te at 3.00–3.07 Å", 0.03], [12.5, -10.8, 0.0, "4 Te at 2.95 Å", 0.01, "between the dislocations"], [-1.6, 4.0, 1.9, "4 Te at 2.99–3.09 Å", 0.0], [4.4, 0.8, -0.9, "4 Te at 2.94–2.99 Å", -0.21], [-0.3, 0.3, -3.4, "5 Te at 2.94–3.40 Å", -0.3], [0.0, 0.3, -3.4, "5 Te at 2.95–3.45 Å", -0.32]]}, "structures_in_r²SCAN": {"about": "Of the main states. Atoms are given in Å from the guest, with z along the line, and at the core y normal to {111}. The crystal's nearest neighbours are 2.84 Å apart. A Löwdin charge depends on its basis, and suits only a comparison of the two places.", "clean_core": {"period_ang": 9.27, "in_9.27_ang_of_line": {"rings_of_3_4_5_or_7_atoms": {"4": 1}, "atoms_without_their_four_usual_neighbours": {"Te bonded to 3 Cd": 2}}, "shortest_and_longest_bonds_ang": {"Cd–Te": [2.76, 2.94]}, "least_and_greatest_bond_angle_deg": [84, 134]}, "at_the_core": {"ang_from_the_core's_middle": 3.8, "side": "level with its middle", "clean_site's_Voronoi_volume_percent_over_the_crystal's": -0.9, "clean_site's_neighbours": {"Te": 4}, "electron's_potential_energy_at_the_clean_site_over_the_far_atoms'_eV": 0.29, "nearest_atoms": "5 Te at 2.98–3.48 Å", "ang_off_its_site": 0.64, "host_atoms_that_moved_over_0.3_bonds": 4, "Lowdin_charge_e": 0.61, "moment_added_to_the_cell_muB": 0.0, "charge_correction_eV": 0.06, "atoms": ["Na 0.00 0.00 0.00", "Te 2.03 -0.67 -2.08", "Te 0.05 3.03 -0.30", "Te -2.17 -0.92 2.04", "Te 1.86 -0.77 2.46", "Te -1.81 -0.71 -2.88", "Cd 0.45 0.23 -4.28", "Cd -1.96 -3.68 1.12", "Cd 2.04 -3.43 -1.75", "Cd -1.28 3.91 1.98", "Te -0.61 -4.44 -1.30", "Cd 2.71 3.95 -0.13", "Cd 0.72 0.22 4.79", "Cd -4.68 0.31 1.50", "Cd -1.29 4.01 -2.59", "Cd 2.11 -3.50 2.92", "Cd 4.62 0.27 -2.14", "Cd 4.45 0.22 2.50"]}, "in_the_perfect_crystal": {"nearest_atoms": "4 Te at 2.95 Å", "ang_off_its_site": 0.02, "host_atoms_that_moved_over_0.3_bonds": 0, "Lowdin_charge_e": 0.6, "moment_added_to_the_cell_muB": 0.0, "charge_correction_eV": 0.06, "atoms": ["Na 0.00 0.00 0.00", "Te -2.78 -0.99 0.00", "Te 1.41 -0.99 -2.40", "Te 0.01 2.95 0.00", "Te 1.41 -0.99 2.40", "Cd 0.05 -0.03 4.64", "Cd 0.05 -0.03 -4.64", "Cd -4.04 -0.03 2.30", "Cd -4.04 -0.03 -2.30", "Cd -1.31 3.82 2.30", "Cd -1.31 3.82 -2.30", "Cd -2.71 -3.78 0.00", "Cd 2.66 3.81 0.00", "Cd 1.38 -3.78 -2.35", "Cd 4.02 -0.03 -2.35", "Cd 4.02 -0.03 2.36", "Cd 1.38 -3.78 2.36"]}}, "notes_on_the_results": {"doubts": ["Atoms over two bonds from the defect moved by up to 1.5 Å, so the core has shifted or been rebuilt, and the value holds for one defect in each 19 Å of line."]}, "run_times": ["r²SCAN relaxation of the host alone in the dipole's cell, with a search for lower electronic states, in our DFT code (576 atoms): 81 s on one H200.", "a search of a defect's sites and shapes, with the learned potential PET-MAD, 2 runs (576 atoms): 178 to 218 s each on 16 vCPUs (AMD EPYC).", "r²SCAN relaxation of the defect in the dipole's cell, with a search for lower electronic states, in our DFT code, 36 runs (576 atoms): 69 to 572 s each on one H100.", "relaxations with a learned potential, and not DFT, 8 runs (576 atoms): 3 to 13 s each on one shared H100.", "r²SCAN relaxation of the host after the guest has left, in the dipole's cell, with a search for lower electronic states, in our DFT code, 9 runs (576 atoms): 91 to 116 s each on one H100.", "HSE06 single point of the defect in the dipole's cell, with a search for lower electronic states, in our DFT code, 3 runs (576 atoms): 166 to 178 s each on one H100.", "HSE06 single point of the host alone in the dipole's cell, with a search for lower electronic states, in our DFT code (576 atoms): 143 s on one H200.", "r²SCAN relaxation of carriers that the clean core traps, in the dipole's cell, with a search for lower electronic states, in our DFT code, 7 runs (576 atoms): 87 to 180 s each on one H100.", "HSE06 single point of carriers that the clean core traps, in the dipole's cell, with a search for lower electronic states, in our DFT code, 3 runs (576 atoms): 159 to 165 s each on one H100.", "dielectric-dependent r²SCAN hybrid single point of the defect in the dipole's cell, with a search for lower electronic states, in our DFT code (576 atoms): 248 s on one H100.", "dielectric-dependent r²SCAN hybrid single point of the host alone in the dipole's cell, with a search for lower electronic states, in our DFT code (576 atoms): 204 s on one H200.", "r²SCAN relaxation of the host alone in the perfect supercell, with a search for lower electronic states, in our DFT code (576 atoms): 61 s on one H100.", "r²SCAN relaxation of the defect in the perfect supercell, with a search for lower electronic states, in our DFT code, 4 runs (576 atoms): 68 to 145 s each on one H100.", "HSE06 single point of the defect in the perfect supercell, with a search for lower electronic states, in our DFT code (576 atoms): 180 s on one H100.", "HSE06 single point of the host alone in the perfect supercell, with a search for lower electronic states, in our DFT code (576 atoms): 135 s on one H200.", "dielectric-dependent r²SCAN hybrid single point of the defect in the perfect supercell, with a search for lower electronic states, in our DFT code (576 atoms): 248 s on one H100.", "dielectric-dependent r²SCAN hybrid single point of the host alone in the perfect supercell, with a search for lower electronic states, in our DFT code (576 atoms): 201 s on one H200."]}